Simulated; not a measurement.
{"formula": "CuGaAlO4", "space_group": "P4_122", "property": "orbital make-up of the electronic states", "method": {"name": "r²SCAN+U (U = 3 eV on Cu), with Löwdin's projections of the states", "program": "our DFT code", "known_error": "In our tests on eleven compounds of Cr to Ni, VASP's U, which acts on other orbitals than our DFT code's, gave the d states 1 to 9 points more of the valence edge, in one made the lowest empty state another band's, and moved the d states' centre up by up to 0.4 eV and the anion's p down by up to 0.6 in the five where those were compared, while another choice of orbitals often changes a share by 10 to 60% of itself."}, "notes": ["Our DFT code projects the states on free atoms' orbitals, made orthogonal by Löwdin's method, and our own script averages over energy, so counts and shares are approximate.", "A shell's centre is the mean energy of the middle 80% of its filled states, over all its element's atoms, and its marks are the means around their 10% and 90% points. Its count includes its share of the bonds, so a formally empty shell has one too.", "What a shell has below the lowest energy that is counted, as in the 2s bands of N, O and F, is left out, so its count can be short.", "Energies are from the valence-band top, and states are counted down to −12 eV, or −17 for Ga 4s. A shell may have gaps between its marks, so its centre is a mean and needn't be a level. Weight in a distant band can pull a mark far out, and the centre too.", "The U lowers the filled states of the shell that it acts on and raises the empty ones, so these figures depend on its size.", "The shares of the highest filled and the lowest empty state are means over any states that are degenerate with them. Those within 0.3 eV can differ, since a flatter band nearby can outweigh that state.", "The rest of the states lies in shells that aren't named, such as most elements' outer s, or in no orbital, as between the atoms. Most metals' empty p shells aren't projected on, so their neighbours' counts and shares take in part of that weight.", "The remaining notes are on the crystal's structure and ground state.", "In our tests on ten oxides and oxychlorides of divalent Cu, the gap in r²SCAN with a U missed measured ones by 0.4 eV on average, and was from 1.0 too narrow to 0.4 too wide.", "r²SCAN+U can choose the wrong magnetic order, or give one to a crystal that really has none."], "caution": "The crystal's structure or ground state is in some doubt; see the notes after the results.", "values": {"filled_shells": {"Cu 3d": {"electrons_per_atom": 9.2, "centre_eV": -3.38, "lower_mark_eV": -5.7, "upper_mark_eV": -1.1}, "Ga 4s": {"electrons_per_atom": 0.5, "centre_eV": -6.59, "lower_mark_eV": -7.8, "upper_mark_eV": -3.9}, "Ga 4p": {"electrons_per_atom": 0.8, "centre_eV": -4.49, "lower_mark_eV": -6.5, "upper_mark_eV": -2.2}, "Al 3p": {"electrons_per_atom": 0.6, "centre_eV": -4.66, "lower_mark_eV": -6.6, "upper_mark_eV": -2.4}, "O 2p": {"electrons_per_atom": 5.1, "centre_eV": -3.44, "lower_mark_eV": -6.3, "upper_mark_eV": -1.0}}, "shares_within_0.3_eV_of_the_valence_band_top_percent": {"O 2p": 57, "Cu 3d": 39, "Ga 4p": 1, "the rest": 3}, "shares_within_0.3_eV_of_the_conduction_band_bottom_percent": {"Cu 3d": 67, "O 2p": 26, "Ga 4p": 1, "Ga 4s": 1, "the rest": 4}, "shares_of_the_highest_filled_state_percent": {"O 2p": 61, "Cu 3d": 36, "Ga 4p": 1, "the rest": 3}, "shares_of_the_lowest_empty_state_percent": {"Cu 3d": 68, "O 2p": 24, "Ga 4p": 1, "Ga 4s": 1, "Al 3p": 1, "the rest": 5}}, "structure": {"cell": {"a": 5.688, "c": 8.438}, "sites": [["Cu", "4a", 0, 0.2431, 0], ["Ga", "4c", 0.2558, 0.2558, 0.375], ["Al", "4b", 0.5, 0.2457, 0], ["O", "8d", 0.0216, 0.2655, 0.7361], ["O", "8d", 0.2648, 0.4826, 0.9849]], "relaxed_in": "r²SCAN+U (U = 3 eV on Cu)", "starting_structure": "a calculated one from the Open Quantum Materials Database"}, "ground_state": {"method": "r²SCAN+U", "program": "our DFT code", "energy_above_hull_meV_per_atom": 10, "magnetic_order": "antiferromagnetic"}, "notes_on_the_results": {"notes": ["The remaining notes are on the crystal's structure and ground state.", "The electrons with a U may settle in several states, and this is the lowest that a search found in this cell."]}, "run_times": {"this_property": ["Our DFT code, r²SCAN+U single point with density of states (56 atoms, 3×3×3 k-mesh, 7×7×7 k-mesh for the density of states, spin-polarised): 5.2 min on 16 vCPUs (AMD EPYC)."]}}